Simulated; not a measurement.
{"formula": "Cr4InGeN2", "space_group": "P-6m2", "property": "orbital make-up of the electronic states", "method": {"name": "r²SCAN, with Löwdin's projections of the states", "program": "our DFT code", "known_error": "In our tests on 61 crystals, our DFT code and VASP agreed within 0.05 eV on a centre and 1 point on a share nine times in ten, but another choice of orbitals often changes a share by 10 to 60% of itself, and typically moves a centre by 0.1 eV, or by 0.3 for an early metal's d and 0.7 for a metal's p."}, "notes": ["Our DFT code projects the states on free atoms' orbitals, made orthogonal by Löwdin's method, and our own script averages over energy, so counts and shares are approximate.", "A shell's centre is the mean energy of the middle 80% of its filled states, over all its element's atoms, and its marks are the means around their 10% and 90% points. Its count includes its share of the bonds, so a formally empty shell has one too.", "What a shell has below the lowest energy that is counted, as in the 2s bands of N, O and F, is left out, so its count can be short.", "Energies are from the Fermi level, and states are counted down to −12 eV, or −17 for In 5s and Ge 4s. A shell may have gaps between its marks, so its centre is a mean and needn't be a level. Weight in a distant band can pull a mark far out, and the centre too.", "Densities of states are of both spins, and are converged to about 5%, except beside narrow peaks and in dips. Those at the Fermi level are averaged over about 0.1 eV, so beside a steep edge they take in its tail.", "The rest of the states lies in shells that aren't named, such as most elements' outer s, or in no orbital, as between the atoms. Most metals' empty p shells aren't projected on, so their neighbours' counts and shares take in part of that weight.", "These states are calculated without spin–orbit coupling, which would split In 5p.", "The remaining notes are on the crystal's structure and ground state.", "r²SCAN can give a metal moments that are too large, or that the real one lacks, and can choose the wrong order.", "r²SCAN's large moments on Cr made several metals' volumes over 5% too large in our tests.", "r²SCAN puts the magnetic metals Cr, Fe and Co too low in energy beside many of their compounds, so this crystal's energy above the hull may be too high."], "values": {"filled_shells": {"Cr 3d": {"electrons_per_atom": 4.8, "centre_eV": -2.41, "lower_mark_eV": -6.0, "upper_mark_eV": -0.4}, "In 5s": {"electrons_per_atom": 1.1, "centre_eV": -6.01, "lower_mark_eV": -9.4, "upper_mark_eV": -2.3}, "In 5p": {"electrons_per_atom": 2.2, "centre_eV": -3.42, "lower_mark_eV": -7.7, "upper_mark_eV": -0.8}, "Ge 4s": {"electrons_per_atom": 1.4, "centre_eV": -8.9, "lower_mark_eV": -11.5, "upper_mark_eV": -4.7}, "Ge 4p": {"electrons_per_atom": 2.9, "centre_eV": -3.43, "lower_mark_eV": -7.9, "upper_mark_eV": -0.7}, "N 2p": {"electrons_per_atom": 4.2, "centre_eV": -5.78, "lower_mark_eV": -7.1, "upper_mark_eV": -3.0}}, "states_at_the_fermi_level_per_eV_per_atom": 0.39, "mean_states_per_eV_per_atom_in_ranges_from_the_fermi_level": {"−1.5 to 0 eV": 0.68, "−0.3 to 0 eV": 0.7, "0 to 0.3 eV": 0.19, "0 to 1.5 eV": 0.35}, "shares_at_the_fermi_level_percent": {"Cr 3d": 76, "Ge 4p": 9, "In 5p": 6, "N 2p": 5, "In 5s": 1, "the rest": 3}, "states_at_the_fermi_level_per_eV_per_atom_of_its_element": {"Cr 3d": 0.59, "In 5s": 0.023, "In 5p": 0.17, "Ge 4s": 0.014, "Ge 4p": 0.28, "N 2p": 0.081}}, "structure": {"cell": {"a": 3.044, "c": 12.713}, "sites": [["Cr", "2g", 0, 0, 0.3467], ["Cr", "2h", "1/3", "2/3", 0.1853], ["In", "1a", 0, 0, 0], ["Ge", "1d", "1/3", "2/3", 0.5], ["N", "2i", "2/3", "1/3", 0.2555]], "relaxed_in": "r²SCAN", "starting_structure": "a calculated one from the Open Quantum Materials Database"}, "ground_state": {"method": "r²SCAN", "program": "our DFT code", "energy_above_hull_meV_per_atom": 88, "magnetic_order": "antiferromagnetic"}, "notes_on_the_results": {"notes": ["Within 1.5 eV of the Fermi level the density of states, per eV and atom and averaged over about 0.1 eV, is highest (0.86) at −1.25 eV. Within 1.5 eV of the Fermi level it is lowest (0.16) at +0.20 eV."]}, "run_times": {"this_property": ["Our DFT code, r²SCAN single point with density of states (8 atoms, 507 k-points, 3,750-point k-mesh for the density of states, spin-polarised): 46 s on 16 vCPUs (AMD EPYC)."]}}